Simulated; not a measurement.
{"formula": "Sn2P2S6", "space_group": "R-3", "property": "band gap under pressure", "method": {"name": "r²SCAN+rVV10, from cells of slightly less and more volume with the shape and atoms relaxed, at 0 K", "program": "dft", "known_error": "In our tests of r²SCAN on nine mostly stiff crystals without moments, the gap's dE/d ln V was on average 1.0 eV from the measured one and its dE/dP 7 meV per GPa, though a soft crystal's error per GPa can be many times that."}, "notes": ["Its molecules, chains or layers are only weakly bound to one another, so the modulus, and any slope per GPa, is rough.", "The slopes leave out spin–orbit coupling, which can change them.", "The remaining notes are on the crystal's structure and ground state.", "The gap in r²SCAN+rVV10 is typically 20 to 30% too narrow, by our tests."], "caution": "Some of these results are doubtful; see the notes after them.", "structure": {"cell": {"a": 6.586, "c": 19.21}, "sites": [["Sn", "6c", 0, 0, 0.1885], ["P", "6c", 0, 0, 0.4425], ["S", "18f", 0.0746, 0.3271, 0.5866]], "relaxed_in": "r²SCAN+rVV10", "starting_structure": "a calculated one from the Materials Project"}, "values": {"gap_slope_with_pressure_meV_per_GPa": -70.4, "gap_slope_with_log_volume_eV": 1.44, "least_direct_gap_slope_with_log_volume_eV": 3.35, "hydrostatic_bulk_modulus_GPa": 20.5}, "ground_state": {"method": "r²SCAN+rVV10", "program": "dft", "energy_above_hull_meV_per_atom": 65, "band_gap_eV": 1.66, "band_gap_with_spin_orbit_eV": 1.64, "magnetic_order": "none"}, "notes_on_the_results": {"notes": ["With 2% less and more volume (steps of 0.02 in ln V), and the shape and atoms relaxed, the pressure changes by +0.46 and −0.36 GPa, which is a bulk modulus of 20.5 GPa. Each 1% of volume changes a by 0.14% and c by 0.73%.", "The r²SCAN+rVV10 gap changes by −31 meV when squeezed and by +27 meV when stretched, so dE/d ln V is 1.44 eV and dE/dP is −70.4 meV per GPa.", "The least direct gap changes by −77 meV when squeezed and by +57 meV when stretched, so its dE/d ln V is 3.35 eV and its dE/dP is −163.6 meV per GPa.", "In this method a strain lowers the structure's energy, so it is mechanically unstable, and these results are for it with its symmetry kept.", "The remaining notes are on the crystal's structure and ground state.", "The crystal lies 65 meV per atom above another structure of this formula, a measured one (COD 7222638) in space group Pc."]}, "run_times": {"this_property": ["r²SCAN+rVV10 relaxation in a fixed cell, 5 runs (10 atoms, 196 k-points): from 7 s (1 step) to 15 s (6 steps) on 16 vCPUs (AMD EPYC), summing to 53 s.", "r²SCAN+rVV10 single point with band energies, 3 runs (10 atoms, 50 k-points, bands at 42 k-points): 13 to 14 s each on 4 vCPUs (AMD EPYC), summing to 41 s.", "Together these used 17 vCPU-minutes."]}}